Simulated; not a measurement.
{"material": "ZrOs₂ on AlGaN₂(10-10)", "family": "contacts to nitride semiconductors", "design": {"semiconductor": "AlGaN2", "face": "(10-10)", "contact": "ZrOs2"}, "name": "ZrOs₂ on AlGaN₂(10-10)", "semiconductor": "AlGaN2", "semiconductor_face": "(10-10)", "contact": "ZrOs2", "contact_structure": "relaxed from COD 1539255", "contact_space_group": "P6_3/mmc", "spin": "none, so any magnetic order is left out", "terminating_element": null, "segregated_element": null, "method": "Periodic cells of alternating semiconductor and contact, each with two interfaces and its own orientation of the contact, which takes the strain. The learned potential PET-MAD chose each cell's endings and arrangement. Our DFT code then relaxed all but the semiconductor's middle in r²SCAN (PAW, 480 eV). A barrier joins r²SCAN's Fermi level to the bulk's HSE06 band edges through the electrostatic potential in that middle, with spin–orbit coupling in the valence edge. It is the named face's, and the interface energy is the mean of that face's and the opposite one's. The interface energy is against the bulk semiconductor and the strained contact, whose strain energy is the learned potential's, at the chemical potentials given, which are in the middle of any range that is left free, and against the pure element for any added atoms. That with no reservoir has each cell at the potentials that favour it least, of those that the two crystals allow with the difference between the two mixed elements held as given. A relaxation has settled once its forces are under 0.12 eV/Å and the next step promises under 0.03 eV, or once they are under 0.35 eV/Å and two steps have gained under 0.03 eV.", "check_against_measurements": {"summary": "This method failed its comparison with measurements on such contacts. Against published electron barriers of 13 contacts on GaN and AlN, it was 1.16 eV off (root mean square), though studies of n-type and p-type layers differ by more than that among themselves. Within one study, the difference between two contacts was 1.00 eV off, which is worse than the 0.42 eV of predicting none. AlGaN₂, BN, most compounds and interface energies are unchecked. That comparison came before the search was made to favour stoichiometric faces, and a rerun of most of its cases was still worse than predicting none. The calculated gaps of GaN and AlN are 3.15 and 5.61 eV, against a measured 3.43 (Liu et al., MRS Proceedings) and 6.02 (Physical Review B 82, 075208, 2010). So these values are this method's, and aren't known to be a real contact's.", "properties": {}}, "notes": ["this face is nonpolar, but the ordered crystal's two sides differ, so the barrier is one side's, and is rough, as the potential's slope in the semiconductor's middle is followed in a straight line to the face", "every interface is clean and at 0 K; the search lets the outer 3 to 4 Å of each crystal mix, which for a reactive metal can take up most or all of the contact, as that may be only 11 Å thick", "the search is short and can miss the lowest arrangement, and the barriers have no image lowering or band bending", "the k-mesh is shifted to leave out the zone's centre, so states at a band's very edge aren't sampled; a negative barrier means that the Fermi level lies in the band, and its size is rough", "VASP supplied the band edges' small steps from the k-mesh to the true extrema, and the spin–orbit shift", "the two mixed elements' chemical potentials differ as the energies of formation of AlN and GaN do, or as nearly as the contact allows", "in choosing the cells, any more or less N than a stoichiometric face has was priced at whichever end of the semiconductor's range of chemical potentials favours it least", "AlGaN₂ is an ordered crystal, which stands for the alloy with equal parts"], "caution": "Some of these results are doubtful; see the notes after them.", "electron_barrier_eV": 1.85, "hole_barrier_eV": 2.34, "hse06_band_gap_eV": 4.18, "interface_energy_J_per_m2": 1.03, "interface_energy_with_no_reservoir_J_per_m2": 1.51, "values_are": "means over the cells", "cells_without_a_result": 0, "barrier_standard_error_eV": 0.27, "barrier_standard_error_is": "from the 0.27 eV by which such a contact's cells usually scatter", "chemical_potentials_against_the_elements_eV": {"Al": -2.6, "Ga": -0.65, "N": -0.65, "Zr": -0.65, "Os": -0.32}, "cells": [{"contact_face": "(0001)", "contact_strains_percent": [4.8, -1.9], "area_angstrom2": 48.1, "formula": "Al24Ga26N51Os33Zr20", "electron_barrier_eV": 1.85, "hole_barrier_eV": 2.34, "interface_energy_J_per_m2": 1.03, "rough_electron_barrier_at_the_opposite_face_eV": 2.2, "k_mesh": [6, 4, 1], "largest_force_eV_per_angstrom": 0.073, "relaxation_settled": true, "thickest_mixed_layer_angstrom": 2.1, "contact_atoms": 53, "contact_atoms_over_3.6_angstrom_from_the_semiconductors": 35, "structure_from_the_learned_potential": {"lattice_angstrom": [[0.0, 5.098, 0.0], [-9.436, 0.0, 0.0], [-3.168, 1.898, 42.292]], "species": ["Os", "Os", "Os", "Os", "Os", "Os", "Zr", "Zr", "Os", "Ga", "Zr", "Zr", "N", "N", "N", "Ga", "N", "Al", "Al", "N", "Al", "N", "N", "Ga", "N", "N", "Ga", "Ga", "Al", "N", "Al", "N", "Al", "N", "Ga", "N", "Ga", "N", "Ga", "N", "Al", "N", "Al", "N", "Al", "N", "Ga", "N", "Ga", "N", "Ga", "N", "Al", "N", "Al", "N", "Al", "N", "Ga", "N", "Ga", "N", "Ga", "N", "Al", "N", "Al", "N", "Al", "N", "Ga", "N", "Ga", "N", "Ga", "N", "Al", "N", "Al", "N", "Al", "N", "Ga", "N", "Ga", "N", "Ga", "N", "Al", "Al", "Al", "N", "N", "N", "N", "N", "Ga", "Ga", "Ga", "N", "Al", "N", "Al", "N", "N", "Al", "N", "N", "N", "Ga", "Ga", "Zr", "Zr", "Os", "Zr", "Ga", "Os", "Zr", "Os", "Os", "Os", "Os", "Os", "Os", "Zr", "Zr", "Os", "Os", "Zr", "Zr", "Os", "Os", "Os", "Os", "Os", "Os", "Zr", "Zr", "Os", "Os", "Zr", "Zr", "Os", "Os", "Os", "Os", "Os", "Os", "Zr", "Zr", "Os", "Os", "Zr", "Zr"], "cartesian_positions_angstrom": [[-4.82, 1.16, -13.865], [-7.068, 4.972, -13.802], [-2.399, 4.891, -13.764], [-7.11, 2.383, -13.726], [-2.365, 2.418, -13.733], [-0.122, 3.659, -13.599], [-4.733, 3.754, -12.438], [-0.106, 0.924, -11.98], [-3.275, 1.142, -11.639], [-7.961, 3.542, -11.431], [-6.327, 1.064, -11.296], [-1.702, 3.447, -10.878], [-8.056, 0.244, -10.524], [-4.652, 4.935, -10.501], [-1.607, 0.469, -10.475], [-4.463, 2.768, -10.088], [-1.595, 3.276, -8.726], [-7.916, 5.032, -8.653], [-1.572, 0.097, -8.599], [-7.848, 3.184, -8.662], [-4.704, 5.045, -8.552], [-4.704, 3.196, -8.326], [-6.307, 0.566, -7.78], [-9.405, 2.564, -7.809], [-3.145, 0.606, -7.707], [-0.008, 0.603, -7.726], [-6.379, 2.518, -7.692], [-3.056, 2.548, -7.639], [-6.298, -0.002, -5.905], [-6.3, 3.205, -5.883], [-3.141, 0.013, -5.871], [-3.126, 3.226, -5.865], [-9.436, 0.006, -5.904], [-9.446, 3.204, -5.945], [-7.864, 2.55, -4.994], [-7.864, 0.584, -4.994], [-4.718, 2.55, -4.994], [-4.718, 0.584, -4.994], [-1.573, 2.55, -4.994], [-1.573, 0.584, -4.994], [-4.718, 0.012, -3.178], [-4.718, 3.217, -3.178], [-1.573, 0.012, -3.178], [-1.573, 3.217, -3.178], [-7.864, 0.012, -3.178], [-7.864, 3.217, -3.178], [-6.291, 2.55, -2.27], [-6.291, 0.584, -2.27], [-3.145, 2.55, -2.27], [-3.145, 0.584, -2.27], [-9.436, 2.55, -2.27], [-9.436, 0.584, -2.27], [-3.145, 0.012, -0.454], [-3.145, 3.217, -0.454], [-9.436, 0.012, -0.454], [-9.436, 3.217, -0.454], [-6.291, 0.012, -0.454], [-6.291, 3.217, -0.454], [-4.718, 2.55, 0.454], [-4.718, 0.584, 0.454], [-1.573, 2.55, 0.454], [-1.573, 0.584, 0.454], [-7.864, 2.55, 0.454], [-7.864, 0.584, 0.454], [-1.573, 0.012, 2.27], [-1.573, 3.217, 2.27], [-7.864, 0.012, 2.27], [-7.864, 3.217, 2.27], [-4.718, 0.012, 2.27], [-4.718, 3.217, 2.27], [-3.145, 2.55, 3.178], [-3.145, 0.584, 3.178], [-9.436, 2.55, 3.178], [-9.436, 0.584, 3.178], [-6.291, 2.55, 3.178], [-6.291, 0.584, 3.178], [-9.436, 0.012, 4.994], [-9.436, 3.217, 4.994], [-6.291, 0.012, 4.994], [-6.291, 3.217, 4.994], [-3.145, 0.012, 4.994], [-3.145, 3.217, 4.994], [-1.574, 2.555, 5.903], [-1.579, 0.587, 5.912], [-7.863, 2.551, 5.887], [-7.863, 0.589, 5.901], [-4.716, 2.55, 5.888], [-4.714, 0.588, 5.904], [-7.856, 5.114, 7.705], [-4.711, 5.109, 7.71], [-1.589, 5.11, 7.718], [-4.706, 3.218, 7.707], [-7.863, 3.22, 7.709], [-1.579, 3.212, 7.749], [-0.013, 0.591, 8.602], [-6.274, 0.595, 8.609], [-6.285, 2.551, 8.59], [-9.416, 2.549, 8.611], [-3.164, 2.547, 8.631], [-3.155, 0.583, 8.674], [-9.429, 5.127, 10.389], [-6.272, 3.255, 10.376], [-6.269, 5.136, 10.419], [-9.359, 3.234, 10.456], [-3.221, 3.219, 10.478], [-3.196, 5.126, 10.501], [-7.869, 0.65, 11.19], [-1.567, 0.511, 11.367], [-4.745, 0.61, 11.438], [-4.841, 2.611, 11.486], [-7.747, 2.672, 11.482], [-1.556, 2.649, 11.58], [-8.009, 0.378, 13.24], [-1.468, 0.199, 13.545], [-4.805, 0.555, 13.62], [-3.309, 3.157, 13.715], [-6.477, 3.01, 13.742], [-0.2, 2.946, 14.433], [-2.507, 1.671, 15.718], [-7.209, 1.669, 15.823], [-0.078, 0.43, 15.87], [-7.205, 4.32, 15.858], [-4.793, 2.985, 15.849], [-2.488, 4.238, 15.881], [-0.095, 2.99, 17.424], [-4.806, 0.45, 17.21], [-1.683, 0.464, 17.967], [-6.37, 2.993, 17.966], [-3.233, 2.986, 18.476], [-7.9, 0.449, 18.53], [-0.818, 4.24, 20.07], [-5.528, 1.672, 20.05], [-0.82, 1.779, 20.087], [-5.526, 4.316, 20.046], [-8.004, 3.0, 20.082], [-3.285, 0.448, 20.056], [-3.215, 3.004, 21.603], [-7.942, 0.453, 21.62], [-1.696, 0.454, 22.193], [-6.361, 3.001, 22.167], [-0.122, 3.001, 22.772], [-4.831, 0.454, 22.746], [-4.765, 2.998, 24.285], [-0.069, 0.45, 24.327], [-2.52, 4.224, 24.312], [-7.238, 1.69, 24.286], [-2.516, 1.765, 24.321], [-7.232, 4.324, 24.277], [-0.167, 3.008, 25.877], [-4.794, 0.453, 25.861], [-1.773, 0.44, 26.457], [-6.319, 3.002, 26.385], [-3.237, 3.0, 27.098], [-7.9, 0.455, 26.869]]}, "structure_relaxed_in_r2scan": {"lattice_angstrom": [[0.0, 5.098, 0.0], [-9.436, 0.0, 0.0], [-3.156, 1.819, 42.294]], "species": ["Os", "Os", "Os", "Os", "Os", "Os", "Zr", "Zr", "Os", "Ga", "Zr", "Zr", "N", "N", "N", "Ga", "N", "Al", "Al", "N", "Al", "N", "N", "Ga", "N", "N", "Ga", "Ga", "Al", "N", "Al", "N", "Al", "N", "Ga", "N", "Ga", "N", "Ga", "N", "Al", "N", "Al", "N", "Al", "N", "Ga", "N", "Ga", "N", "Ga", "N", "Al", "N", "Al", "N", "Al", "N", "Ga", "N", "Ga", "N", "Ga", "N", "Al", "N", "Al", "N", "Al", "N", "Ga", "N", "Ga", "N", "Ga", "N", "Al", "N", "Al", "N", "Al", "N", "Ga", "N", "Ga", "N", "Ga", "N", "Al", "Al", "Al", "N", "N", "N", "N", "N", "Ga", "Ga", "Ga", "N", "Al", "N", "Al", "N", "N", "Al", "N", "N", "N", "Ga", "Ga", "Zr", "Zr", "Os", "Zr", "Ga", "Os", "Zr", "Os", "Os", "Os", "Os", "Os", "Os", "Zr", "Zr", "Os", "Os", "Zr", "Zr", "Os", "Os", "Os", "Os", "Os", "Os", "Zr", "Zr", "Os", "Os", "Zr", "Zr", "Os", "Os", "Os", "Os", "Os", "Os", "Zr", "Zr", "Os", "Os", "Zr", "Zr"], "cartesian_positions_angstrom": [[-4.778, 1.215, -13.851], [-7.078, 5.034, -13.825], [-2.408, 4.921, -13.798], [-7.105, 2.397, -13.802], [-2.361, 2.482, -13.754], [-0.103, 3.709, -13.602], [-4.752, 3.802, -12.468], [-0.123, 0.922, -11.995], [-3.257, 1.163, -11.662], [-7.931, 3.593, -11.517], [-6.327, 1.093, -11.303], [-1.712, 3.429, -10.87], [-8.042, 0.26, -10.535], [-4.716, 4.969, -10.508], [-1.587, 0.446, -10.483], [-4.48, 2.832, -10.112], [-1.59, 3.268, -8.725], [-7.913, 5.032, -8.66], [-1.568, 0.085, -8.605], [-7.85, 3.193, -8.639], [-4.719, 5.059, -8.55], [-4.703, 3.203, -8.326], [-6.315, 0.572, -7.761], [-9.405, 2.563, -7.808], [-3.141, 0.601, -7.706], [-0.008, 0.604, -7.724], [-6.381, 2.526, -7.688], [-3.057, 2.544, -7.649], [-6.301, -0.002, -5.911], [-6.297, 3.207, -5.869], [-3.14, 0.01, -5.881], [-3.126, 3.222, -5.863], [-9.436, 0.006, -5.913], [-9.448, 3.205, -5.932], [-7.864, 2.55, -4.994], [-7.864, 0.584, -4.994], [-4.718, 2.55, -4.994], [-4.718, 0.584, -4.994], [-1.573, 2.55, -4.994], [-1.573, 0.584, -4.994], [-4.718, 0.012, -3.178], [-4.718, 3.217, -3.178], [-1.573, 0.012, -3.178], [-1.573, 3.217, -3.178], [-7.864, 0.012, -3.178], [-7.864, 3.217, -3.178], [-6.291, 2.55, -2.27], [-6.291, 0.584, -2.27], [-3.145, 2.55, -2.27], [-3.145, 0.584, -2.27], [-9.436, 2.55, -2.27], [-9.436, 0.584, -2.27], [-3.145, 0.012, -0.454], [-3.145, 3.217, -0.454], [-9.436, 0.012, -0.454], [-9.436, 3.217, -0.454], [-6.291, 0.012, -0.454], [-6.291, 3.217, -0.454], [-4.718, 2.55, 0.454], [-4.718, 0.584, 0.454], [-1.573, 2.55, 0.454], [-1.573, 0.584, 0.454], [-7.864, 2.55, 0.454], [-7.864, 0.584, 0.454], [-1.573, 0.012, 2.27], [-1.573, 3.217, 2.27], [-7.864, 0.012, 2.27], [-7.864, 3.217, 2.27], [-4.718, 0.012, 2.27], [-4.718, 3.217, 2.27], [-3.145, 2.55, 3.178], [-3.145, 0.584, 3.178], [-9.436, 2.55, 3.178], [-9.436, 0.584, 3.178], [-6.291, 2.55, 3.178], [-6.291, 0.584, 3.178], [-9.436, 0.012, 4.994], [-9.436, 3.217, 4.994], [-6.291, 0.012, 4.994], [-6.291, 3.217, 4.994], [-3.145, 0.012, 4.994], [-3.145, 3.217, 4.994], [-1.576, 2.554, 5.911], [-1.579, 0.588, 5.908], [-7.863, 2.549, 5.891], [-7.862, 0.59, 5.895], [-4.716, 2.548, 5.894], [-4.715, 0.588, 5.9], [-7.854, 5.113, 7.709], [-4.715, 5.108, 7.716], [-1.592, 5.111, 7.725], [-4.708, 3.216, 7.701], [-7.86, 3.219, 7.7], [-1.582, 3.213, 7.746], [-0.009, 0.595, 8.587], [-6.278, 0.595, 8.608], [-6.284, 2.549, 8.603], [-9.414, 2.549, 8.612], [-3.171, 2.547, 8.645], [-3.159, 0.585, 8.664], [-9.423, 5.136, 10.388], [-6.268, 3.255, 10.371], [-6.271, 5.135, 10.44], [-9.352, 3.246, 10.43], [-3.235, 3.222, 10.479], [-3.213, 5.128, 10.506], [-7.873, 0.655, 11.204], [-1.568, 0.549, 11.324], [-4.749, 0.608, 11.445], [-4.851, 2.595, 11.508], [-7.749, 2.683, 11.498], [-1.545, 2.657, 11.545], [-8.023, 0.389, 13.255], [-1.459, 0.268, 13.486], [-4.824, 0.53, 13.695], [-3.301, 3.132, 13.687], [-6.473, 2.994, 13.744], [-0.224, 2.964, 14.45], [-2.487, 1.711, 15.74], [-7.212, 1.679, 15.849], [-0.086, 0.425, 15.844], [-7.212, 4.316, 15.862], [-4.815, 2.986, 15.821], [-2.487, 4.25, 15.821], [-0.069, 2.991, 17.45], [-4.744, 0.457, 17.171], [-1.585, 0.462, 17.941], [-6.351, 3.011, 17.956], [-3.206, 3.004, 18.472], [-7.849, 0.456, 18.51], [-0.804, 4.239, 20.075], [-5.505, 1.681, 20.042], [-0.823, 1.771, 20.068], [-5.527, 4.321, 20.04], [-7.997, 2.996, 20.078], [-3.27, 0.448, 20.04], [-3.202, 3.015, 21.608], [-7.947, 0.456, 21.617], [-1.699, 0.479, 22.19], [-6.33, 3.02, 22.169], [-0.108, 3.001, 22.76], [-4.831, 0.465, 22.722], [-4.758, 2.989, 24.289], [-0.067, 0.441, 24.328], [-2.525, 4.238, 24.293], [-7.255, 1.69, 24.263], [-2.499, 1.763, 24.315], [-7.213, 4.334, 24.262], [-0.197, 3.022, 25.882], [-4.822, 0.45, 25.85], [-1.833, 0.438, 26.462], [-6.394, 2.994, 26.379], [-3.268, 2.995, 27.083], [-7.939, 0.44, 26.859]]}}], "notes_on_the_results": {"notes": ["in its cell the two crystals have mixed, so the interface isn't abrupt: the barrier there is that of the mixed layer found, and not of the contact's own crystal and face, and the interface energy includes the heat of that reaction, as far as this thin cell and short search let it go", "the search could add or remove atoms at the chemical potentials given, as if from a reservoir, and the interface energy includes what that gained; had the two crystals been their only source, with pure elements left over or the alloy's proportions shifted, the same cells would give 1.51 J/m², or less if those elements reacted in turn"]}, "run_times": ["structure search with the learned potential PET-MAD (154 atoms): 819 s on 16 vCPUs (AMD EPYC).", "r²SCAN relaxation in our DFT code (154 atoms): 500 s on 16 vCPUs (AMD EPYC).", "r²SCAN single point in our DFT code (154 atoms): 1,564 s on 16 vCPUs (AMD EPYC)."]}